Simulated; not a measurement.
{"material": "amorphous Lu₂Zr₂O₇ on GaN", "family": "amorphous insulators on GaN and silicon carbide", "design": {"channel": "GaN", "host": "Lu", "guest": "Zr", "share": 0.5, "nitrogen": 0}, "what": "one cell of amorphous Lu₂Zr₂O₇", "formula": "Lu18Zr18O63", "method": "Quenched from the melt with the learned potential PET-MAD, which also gave the vibrations, and relaxed with its cell in r²SCAN (our DFT code). The gap with vibrations is from one snapshot, so its difference from the gap at rest is noisy. A gap is at Γ. It passes over one filled level for every 20 anions, and up to as many empty ones that are spread over fewer than ten atoms. The optical permittivity is from r²SCAN in VASP.", "check_against_measurements": {"summary": "Barriers for holes were compared with 18 photoemission values from three groups, mostly of simple oxides on GaN. A change of insulator within one group's values was 0.63 eV off, against 1.03 eV for predicting no change, but among the metal oxides alone it was hardly better than predicting no change. Barriers for electrons failed the same check (1.6 eV off, no better than no change), and oxynitrides, the interface's own dipole and the other properties are unchecked.", "properties": {"barrier for holes": {"bar": "missed, with an error in a change of 0.63 eV, where 0.5 was allowed and predicting no change gives 1.03", "least_change_taken_as_resolved": "0.65 eV"}}, "failed": {"barrier for electrons": "an error in a change of 1.63 eV, against a bar of 0.50 and 1.60 for predicting no change"}}, "known_limit": "Against 12 measured cases on GaN and SiC, ten of this method's conduction edges were within about 0.8 eV, as often high as low. MgO's was about 3 eV too low, and that of an oxide of Al and Ti 1.5 eV too high. So a change in the barrier for electrons between insulators was no better than predicting none.", "caveats": ["By our own rule, a cell is partly crystallised if its cations' strongest Bragg peak is over half a perfect crystal's. Glassy ones have 0.15 to 0.4 of it, and some lie between.", "The hybrid's gaps of these glasses can miss those of real films by about 2 eV either way. Silica's is 9.9 eV against a measured 8.9 (Afanas'ev and Stesmans, 2000), and MgO's barriers on GaN are 2.3 eV for holes and 0.1 for electrons, against a measured 1.2 and 2.8 (Supardan and colleagues, 2019)."], "quench_ps": 14.4, "partly_crystallised": false, "density_g_cm3": 7.198, "optical_permittivity_zz": 4.05, "gap_ev": {"r2scan": 4.242, "hse06": 5.434, "dielectric_dependent_pbe0": 6.155, "dielectric_dependent_pbe0_with_vibrations": 5.937}, "cations": {"Lu": {"anions_around": 6.722, "median_bond_angstrom": 2.247}, "Zr": {"anions_around": 6.222, "median_bond_angstrom": 2.123}}, "largest_force_left_ev_angstrom": 0.051, "structure_from_learned_potential": {"lattice_angstrom": [[11.019, 0.0, 0.0], [0.0, 11.019, 0.0], [0.0, 0.0, 11.019]], "sites_fractional": [["Zr", 0.3102, 0.6848, 0.4038], ["Zr", 0.8296, 0.4123, 0.7275], ["O", 0.6699, 0.872, 0.1196], ["Lu", 0.0842, 0.4956, 0.9252], ["Lu", 0.0232, 0.2243, 0.5592], ["O", 0.895, 0.2227, 0.3964], ["Zr", 0.5361, 0.0496, 0.4454], ["Lu", 0.8033, 0.8371, 0.2649], ["O", 0.8099, 0.4401, 0.313], ["O", 0.9878, 0.682, 0.9223], ["Zr", 0.5523, 0.7334, 0.1411], ["O", 0.5026, 0.3612, 0.8065], ["O", 0.6823, 0.6665, 0.2563], ["Lu", 0.316, 0.7291, 0.9589], ["O", 0.5668, 0.1064, 0.0713], ["O", 0.6568, 0.7816, 0.6138], ["O", 0.7844, 0.1559, 0.1425], ["Zr", 0.3391, 0.4595, 0.1226], ["O", 0.175, 0.0843, 0.4875], ["O", 0.4398, 0.6621, 0.5402], ["Lu", 0.1054, 0.6481, 0.1953], ["Zr", 0.2694, 0.5664, 0.6776], ["O", 0.1612, 0.8144, 0.0846], ["O", 0.2697, 0.0749, 0.0352], ["O", 0.9659, 0.8036, 0.587], ["O", 0.734, 0.3786, 0.0914], ["O", 0.9027, 0.9626, 0.1319], ["O", 0.2826, 0.5625, 0.2763], ["Lu", 0.4812, 0.7967, 0.687], ["O", 0.47, 0.7381, 0.3141], ["Zr", 0.8102, 0.6644, 0.8645], ["O", 0.9337, 0.2685, 0.7273], ["Lu", 0.9404, 0.6215, 0.5181], ["O", 0.0649, 0.9297, 0.8735], ["Lu", 0.0817, 0.916, 0.4803], ["Zr", 0.301, 0.0511, 0.6368], ["Zr", 0.8707, 0.2795, 0.9949], ["Zr", 0.9886, 0.8457, 0.0169], ["O", 0.031, 0.5789, 0.3574], ["Lu", 0.4363, 0.0168, 0.9433], ["O", 0.9559, 0.0433, 0.6179], ["O", 0.8051, 0.7316, 0.4363], ["Zr", 0.2709, 0.1951, 0.3775], ["Zr", 0.1706, 0.2181, 0.0815], ["Lu", 0.3106, 0.3051, 0.7874], ["Zr", 0.6205, 0.6998, 0.4414], ["O", 0.1403, 0.3162, 0.432], ["O", 0.8948, 0.4167, 0.5424], ["O", 0.8649, 0.1065, 0.9263], ["O", 0.2004, 0.6692, 0.8142], ["O", 0.394, 0.1751, 0.517], ["O", 0.393, 0.0619, 0.3061], ["O", 0.1813, 0.6516, 0.545], ["O", 0.1335, 0.087, 0.2444], ["O", 0.4359, 0.6139, 0.7661], ["O", 0.266, 0.3079, 0.2172], ["Zr", 0.7422, 0.3484, 0.4478], ["Lu", 0.6085, 0.183, 0.7474], ["O", 0.8166, 0.8433, 0.9118], ["O", 0.27, 0.3509, 0.9821], ["Zr", 0.6204, 0.2442, 0.1715], ["O", 0.0541, 0.2609, 0.941], ["O", 0.9022, 0.5957, 0.7127], ["O", 0.6215, 0.0175, 0.8597], ["O", 0.1688, 0.439, 0.7575], ["O", 0.7248, 0.2959, 0.8678], ["O", 0.6196, 0.2269, 0.3557], ["O", 0.8872, 0.4591, 0.9091], ["O", 0.7012, 0.6239, 0.012], ["O", 0.6589, 0.079, 0.5819], ["O", 0.4553, 0.6022, 0.0482], ["O", 0.5004, 0.3691, 0.1073], ["O", 0.1784, 0.1744, 0.7106], ["O", 0.4167, 0.8554, 0.0843], ["O", 0.6796, 0.5404, 0.7816], ["O", 0.675, 0.339, 0.6294], ["O", 0.9139, 0.9619, 0.3788], ["Lu", 0.0751, 0.7916, 0.7432], ["Lu", 0.7958, 0.9233, 0.551], ["O", 0.2038, 0.8201, 0.3421], ["O", 0.9255, 0.7254, 0.1609], ["O", 0.009, 0.4876, 0.129], ["O", 0.2177, 0.5768, 0.0445], ["Lu", 0.0067, 0.3941, 0.312], ["O", 0.6531, 0.9137, 0.3923], ["Lu", 0.2757, 0.9455, 0.1945], ["Lu", 0.6072, 0.4512, 0.9509], ["Zr", 0.5384, 0.4853, 0.6592], ["Lu", 0.0137, 0.1032, 0.8011], ["O", 0.3858, 0.8677, 0.8362], ["O", 0.6361, 0.5182, 0.4902], ["O", 0.3717, 0.4207, 0.6216], ["O", 0.1973, 0.9003, 0.641], ["Lu", 0.8194, 0.5533, 0.1564], ["O", 0.4365, 0.9388, 0.557], ["O", 0.4109, 0.1279, 0.7766], ["Zr", 0.7291, 0.007, 0.0049], ["Zr", 0.938, 0.1039, 0.2546], ["O", 0.9964, 0.2545, 0.162]]}, "structure_after_r2scan": {"lattice_angstrom": [[10.915, -0.015, 0.191], [-0.015, 10.997, -0.129], [0.191, -0.129, 11.152]], "sites_fractional": [["Zr", 0.3013, 0.685, 0.405], ["Zr", 0.8345, 0.4129, 0.7326], ["O", 0.6693, 0.8697, 0.1245], ["Lu", 0.0879, 0.5024, 0.9281], ["Lu", 0.0212, 0.2287, 0.559], ["O", 0.8974, 0.225, 0.3974], ["Zr", 0.5378, 0.0555, 0.4406], ["Lu", 0.8023, 0.8372, 0.2641], ["O", 0.8207, 0.4475, 0.3225], ["O", 0.9872, 0.6808, 0.9257], ["Zr", 0.5527, 0.7301, 0.1438], ["O", 0.5027, 0.362, 0.8136], ["O", 0.6802, 0.6622, 0.2578], ["Lu", 0.3342, 0.7169, 0.9457], ["O", 0.5638, 0.1034, 0.0689], ["O", 0.6495, 0.7833, 0.608], ["O", 0.7806, 0.1508, 0.143], ["Zr", 0.3372, 0.4586, 0.1223], ["O", 0.1731, 0.0873, 0.4829], ["O", 0.4268, 0.663, 0.5388], ["Lu", 0.1088, 0.6565, 0.1961], ["Zr", 0.2696, 0.5636, 0.6756], ["O", 0.1602, 0.8203, 0.0846], ["O", 0.2719, 0.0735, 0.0374], ["O", 0.9582, 0.806, 0.5874], ["O", 0.734, 0.3747, 0.0978], ["O", 0.9043, 0.9627, 0.1311], ["O", 0.2854, 0.5627, 0.2749], ["Lu", 0.4711, 0.8026, 0.6753], ["O", 0.4666, 0.7371, 0.3168], ["Zr", 0.8104, 0.6642, 0.8717], ["O", 0.9349, 0.2674, 0.7313], ["Lu", 0.9347, 0.6212, 0.5169], ["O", 0.06, 0.9246, 0.866], ["Lu", 0.0757, 0.9204, 0.4806], ["Zr", 0.299, 0.0575, 0.6277], ["Zr", 0.8713, 0.2753, 0.9928], ["Zr", 0.9943, 0.8458, 0.0156], ["O", 0.0427, 0.5838, 0.3615], ["Lu", 0.4355, 0.0166, 0.9364], ["O", 0.9526, 0.0464, 0.613], ["O", 0.8029, 0.7312, 0.4323], ["Zr", 0.2698, 0.1976, 0.3729], ["Zr", 0.1682, 0.2168, 0.0798], ["Lu", 0.3094, 0.305, 0.7903], ["Zr", 0.6168, 0.6951, 0.439], ["O", 0.1449, 0.3221, 0.4365], ["O", 0.8983, 0.4158, 0.5476], ["O", 0.8617, 0.103, 0.9234], ["O", 0.1992, 0.6657, 0.8154], ["O", 0.3915, 0.1787, 0.51], ["O", 0.3978, 0.0668, 0.2992], ["O", 0.1736, 0.6536, 0.5561], ["O", 0.1323, 0.0909, 0.2435], ["O", 0.4339, 0.6192, 0.7669], ["O", 0.2533, 0.3129, 0.2166], ["Zr", 0.746, 0.3501, 0.4509], ["Lu", 0.6112, 0.183, 0.7492], ["O", 0.8118, 0.8419, 0.9155], ["O", 0.267, 0.3514, 0.9829], ["Zr", 0.6161, 0.2388, 0.1743], ["O", 0.0563, 0.2477, 0.939], ["O", 0.9074, 0.5976, 0.7162], ["O", 0.6244, 0.0186, 0.8575], ["O", 0.1688, 0.4371, 0.7595], ["O", 0.726, 0.2963, 0.8702], ["O", 0.6231, 0.2289, 0.3572], ["O", 0.8914, 0.4561, 0.9136], ["O", 0.7049, 0.6214, 0.02], ["O", 0.656, 0.0831, 0.5789], ["O", 0.4636, 0.594, 0.0444], ["O", 0.4971, 0.3637, 0.1128], ["O", 0.1766, 0.1773, 0.7079], ["O", 0.4195, 0.8486, 0.0779], ["O", 0.6813, 0.5403, 0.7904], ["O", 0.6796, 0.3403, 0.6335], ["O", 0.9125, 0.9626, 0.3763], ["Lu", 0.0753, 0.7833, 0.7343], ["Lu", 0.7894, 0.9245, 0.5475], ["O", 0.2005, 0.8207, 0.3395], ["O", 0.9274, 0.724, 0.1613], ["O", 0.0169, 0.4892, 0.1318], ["O", 0.2239, 0.5825, 0.0446], ["Lu", 0.0193, 0.3969, 0.3104], ["O", 0.6521, 0.9151, 0.391], ["Lu", 0.2784, 0.9455, 0.1911], ["Lu", 0.6094, 0.4475, 0.9596], ["Zr", 0.5438, 0.4838, 0.6705], ["Lu", 0.0131, 0.0974, 0.7951], ["O", 0.3845, 0.8669, 0.8333], ["O", 0.635, 0.5181, 0.4969], ["O", 0.3787, 0.4176, 0.6292], ["O", 0.1944, 0.9049, 0.6366], ["Lu", 0.8232, 0.5485, 0.1595], ["O", 0.4345, 0.9426, 0.549], ["O", 0.4105, 0.1268, 0.7713], ["Zr", 0.7267, 0.003, 0.0048], ["Zr", 0.9361, 0.1049, 0.2534], ["O", 0.9919, 0.2549, 0.1597]]}, "run_times": ["r²SCAN and HSE06 on the channel's crystal in our DFT code (4 atoms): 11 s on 16 vCPUs (Intel Xeon).", "melt, quench and vibrations of the glass with PET-MAD, 6 runs (99 atoms): 1,345 to 3,132 s each on 4 vCPUs (AMD EPYC, Intel Xeon).", "r²SCAN relaxation of the glass in our DFT code, 6 runs (99 atoms): 239 to 642 s each on 16 vCPUs (AMD EPYC, Intel Xeon).", "levels of the glass in our DFT code, once with HSE06 and twice with dielectric-dependent PBE0, 6 runs (99 atoms): 578 to 1,385 s each on 16 vCPUs (AMD EPYC, Intel Xeon).", "melt and quench of the insulator on the channel with PET-MAD, 10 runs (287 atoms): 1,192 to 1,655 s each on 16 vCPUs (AMD EPYC).", "r²SCAN relaxation of the stack in our DFT code, 10 runs (377 atoms): 521 to 1,500 s each on 16 vCPUs (Intel Xeon)."]}